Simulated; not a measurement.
{"property": "core-level binding energies and their shifts (XPS)", "surface": "Si₀.₅Ge₀.₅(100)-(2×1), with one H on each dimer atom", "species": "CO (carbon monoxide), after a reaction on the surface. Its C is bonded to 1 Ge and 1 Si of the surface. It has gone into one of the slab's bonds. Within the slab 1 Ge–Si bond opened.", "structure_from": "r²SCAN+rVV10 in our DFT code relaxed it, after a search with a learned potential. That search was for the whole adsorbate and met this product on the way, so other products may lie lower, and the barrier to it wasn't calculated. In that functional it lies at -0.23 eV from the clean slab and the free adsorbate.", "series": ["Core levels of the products of the adsorption of light diatomic gases on Si₀.₅Ge₀.₅(100)-(2×1), with one H on each dimer atom, changing the molecule", "Core levels of the products of the adsorption of CO on H-ended (100) faces, changing the semiconductor", "Core levels of the products of the adsorption of CO on Si₀.₅Ge₀.₅(100), changing how the surface is ended"], "slab": "The slab was cut from the bulk crystal, with 7 atomic layers and an H-capped back. The lowest 2 layers and their H are held. Here its cell has 28 Si, 28 Ge, 24 H, C and O in all, on 1.22 nm², which makes 0.82 of the added species per nm². The alloy is one random arrangement, with each layer half Ge and every dimer Si–Ge, whereas Ge gathers at a real face.", "definition": "A binding energy is the energy that takes one electron out of that atom's core shell, with the other electrons relaxed and the nuclei held, as in the main line of an X-ray photoelectron spectrum (XPS). It counts from the clean face's vacuum level, with the substrate's own lines held where they are on the clean face, as spectra are aligned in practice. A measured spectrum counts from the sample's Fermi level, and so lies several eV lower, so it's the distances between the lines here, the substrate's included, that compare with one. A shift is this line less the other, so that a positive one is a higher binding energy. Its initial-state part is the change in the depth of the shell's Kohn–Sham level without a hole, and its final-state part is the rest, which is negative where the hole is better screened. Satellites, multiplets and vibrations are left out.", "method": "Plane-wave PAW DFT in VASP 6.6.1, in r²SCAN, HSE06 and PBEsol, all on that one structure, with a cutoff of 450 eV, real-space projectors, Gaussian smearing of 0.05 eV, a shifted 2×2 mesh, and the Coulomb kernel cut off across the vacuum. The PAW files are Si_GW, Ge_d, H, C and O. Each energy is the difference of two self-consistent total energies, with and without the hole (ΔSCF). The hole is spherical and has no spin, and the rest of the core is frozen. The runs have no spin. The electron leaves the slab. Our own classical correction turns the thin slab, with a hole in every cell, into a thick solid with one hole. It treats the hole as a charge in a layered dielectric (after Komsa and Pasquarello, Phys. Rev. Lett. 110, 095505, 2013), whose permittivity is the slab's own answer to a field in r²SCAN. With a hole the bands' fillings are held, with few or no empty bands, so VASP's warnings of too few bands and of their order are expected. The energy is minimised until a step gains under 3 meV, or for at most 16 steps (twice, if those still gain over 30), in PBEsol from the ground state's orbitals, and then in each other functional from the last one's. That aims at the state which grows out of the ground state, though where the hole pulls an empty level down, electrons can drift into it. Ge's 3d shell is in the valence, so a hole in its 3p shell stands in for one in 3d. HSE06 took one point of that mesh, plus r²SCAN's change from there to the whole mesh. Charges are Bader's, from critic2, and count the hole's own. They're only a rough guide to a shift, since a hole makes its atom's basin swell, and the border between two atoms of one element moves easily. So a species' gain of Bader electrons overstates what the hole draws from the slab, most of all where its atom is bonded to the surface. A bond here is a distance within about 0.4 Å of the sum of two covalent radii.", "scale": "The calculation gives only differences, so each functional is made to match one measured line of each element, which no shift depends on: C 1s at 290.84 eV in CH4 gas (as given by Wang and Chong, 2025); O 1s at 539.9 eV in H2O gas (as given by Ozaki et al., 2016); Si 2p3/2 at 107.1 eV in SiH4 gas (our estimate from the 107.3 eV that Ozaki et al., 2016 give for Si 2p, which we take for the doublet's centre); Ge 3d5/2 at 36.85 eV in GeH4 gas (our estimate from the unresolved doublet's 36.9 eV in Perry and Jolly, 1973, on a later calibration).", "known_errors": "Our lab check was on bare and ended faces of Si, Ge, diamond and SiC, small organic molecules on Si and Ge, and bare III–V faces. r²SCAN missed 31 measured shifts between two lines of one element in one sample by 0.12 eV on average, or 25% of their mean size (HSE06 by 0.12 eV and PBEsol by 0.14 eV), and by 0.6 at most, and had the right sign in 24 of the 25 of 0.2 eV or more. It missed 6 distances between lines of unlike elements by 0.17 eV on average, or 0.06% (HSE06 by 0.16 eV and PBEsol by 0.24 eV), and by 0.3 at most. In a change of those from one species or surface to another it missed by 0.23 eV, or 25% of the changes' mean size. That met our own marks. On the molecules by which we chose the PAW files, r²SCAN's shifts differed on average from those of all-electron PySCF, whose whole core relaxes, by 0.05 eV for C (1%; 10 molecules; 0.03 eV in the final-state part alone), 0.03 eV for O (2%; 8 molecules; 0.05 eV in the final-state part alone), 0.18 eV for Si (7%; 6 molecules; 0.11 eV in the final-state part alone) and 0.04 eV for Ge (1%; 5 molecules; 0.10 eV in the final-state part alone). In tests on a few insulators and semiconductors, a line moved by 0.03 eV on average and 0.16 at most with the holes twice as far apart, at the same coverage (21 holes, in PBEsol); by 0.03 eV on average and 0.10 at most with a thicker slab (9 holes, in PBEsol); by 0.01 eV on average and 0.08 at most with a finer k-mesh (15 holes, in PBEsol); by 0.03 eV on average and 0.13 at most with a cutoff of 600 eV and exact projectors (9 holes, in r²SCAN). Between our thin slabs of one compound, the distance of the substrate's own lines from each other varies by up to about 0.4 eV (0.7 in SrTiO₃). No shift of a surface species from a free molecule was checked against measurements, and such a one also has the error of the face's vacuum level. The lines are for this coverage, and include the field of the species in the other cells. In three PBEsol tests outside metals, a quarter of the coverage moved a line by 0.14 to 0.37 eV, or 14 to 27% of the species' change to the vacuum level. A line also depends on its structure: bonds 0.02 Å shorter moved one molecule's Hf 4f by 0.22 eV.", "substrate": {"about": "Its own lines are of a hole on one atom near the clean slab's middle, which is only 4 Å under its outermost atoms, moved by their initial-state shifts to the mean of that element's atoms there.", "binding_energy_eV": {"Si 2p3/2": {"r²SCAN": 103.95, "HSE06": 104.0, "PBEsol": 104.08}, "Ge 3d5/2": {"r²SCAN": 33.63, "HSE06": 33.68, "PBEsol": 33.69}}, "standard_deviation_of_those_atoms'_levels_in_r²SCAN_eV": {"Si": 0.18, "Ge": 0.12}, "electronic_permittivity_in_the_slab's_middle_in_r²SCAN": 12.2, "change_of_the_vacuum_level_from_the_clean_face's_in_r²SCAN_eV": 0.41}, "lines": [{"line": "C 1s", "atom": "C1", "which_is": "C in CO, bonded to O, and to Si and Ge of the surface", "atoms_like_it_with_itself": 1, "bond_lengths_ang": {"O": [1.2], "surface Si": [1.95], "surface Ge": [2.06]}, "height_over_the_clean_face's_outermost_heavy_atom_ang": 1.1, "doubt": "Its energy was slow to settle, probably as electrons drifted into a level that the hole pulls down. So every functional's value may include some or all of that transfer, and a measured line may be split, or lie higher. ", "binding_energy_eV": {"r²SCAN": 290.21, "HSE06": 290.42, "PBEsol": 290.28}, "shifts": [{"from": "free CO's C bonded to O", "eV": {"r²SCAN": -6.13, "HSE06": -6.1, "PBEsol": -6.11}, "initial-state_part_in_r²SCAN_eV": -0.38, "final-state_part_in_r²SCAN_eV": -5.75}], "in_r²SCAN": {"bader_charge_without_and_with_the_hole_e": [0.17, -0.4], "species'_gain_of_bader_electrons_with_the_hole": 0.89, "correction_for_the_hole's_images_already_included_eV": 2.3}}, {"line": "O 1s", "atom": "O2", "which_is": "O in CO, bonded to C", "atoms_like_it_with_itself": 1, "bond_lengths_ang": {"C": [1.2]}, "height_over_the_clean_face's_outermost_heavy_atom_ang": 2.3, "doubt": "Its energy was slow to settle, probably as electrons drifted into a level that the hole pulls down. So every functional's value may include some or all of that transfer, and a measured line may be split, or lie higher. ", "binding_energy_eV": {"r²SCAN": 535.61, "HSE06": 535.61, "PBEsol": 535.65}, "shifts": [{"from": "free CO's O bonded to C", "eV": {"r²SCAN": -7.04, "HSE06": -6.99, "PBEsol": -7.09}, "initial-state_part_in_r²SCAN_eV": -2.22, "final-state_part_in_r²SCAN_eV": -4.82}], "in_r²SCAN": {"bader_charge_without_and_with_the_hole_e": [-1.11, -0.69], "species'_gain_of_bader_electrons_with_the_hole": 0.78, "correction_for_the_hole's_images_already_included_eV": 2.39}}, {"line": "Si 2p3/2", "atom": "Si3", "which_is": "surface Si bonded to H, Si and Ge, and to C of the species", "atoms_like_it_with_itself": 1, "bond_lengths_ang": {"H": [1.49], "Si": [2.36], "Ge": [2.4], "species C": [1.95]}, "height_over_the_clean_face's_outermost_heavy_atom_ang": 0.1, "binding_energy_eV": {"r²SCAN": 104.21, "HSE06": 104.25, "PBEsol": 104.27}, "shifts": [{"from": "the substrate's own line", "eV": {"r²SCAN": 0.26, "HSE06": 0.25, "PBEsol": 0.19}, "initial-state_part_in_r²SCAN_eV": -0.1, "final-state_part_in_r²SCAN_eV": 0.36}], "in_r²SCAN": {"bader_charge_without_and_with_the_hole_e": [1.32, 0.17], "correction_for_the_hole's_images_already_included_eV": 2.28}}, {"line": "Ge 3d5/2", "atom": "Ge4", "which_is": "surface Ge bonded to H and 2 Ge, and to C of the species", "atoms_like_it_with_itself": 1, "bond_lengths_ang": {"H": [1.54], "Ge": [2.44, 2.44], "species C": [2.06]}, "height_over_the_clean_face's_outermost_heavy_atom_ang": 0.1, "binding_energy_eV": {"r²SCAN": 33.85, "HSE06": 33.92, "PBEsol": 33.88}, "shifts": [{"from": "the substrate's own line", "eV": {"r²SCAN": 0.22, "HSE06": 0.23, "PBEsol": 0.19}, "initial-state_part_in_r²SCAN_eV": -0.04, "final-state_part_in_r²SCAN_eV": 0.26}], "in_r²SCAN": {"bader_charge_without_and_with_the_hole_e": [0.58, 0.31], "correction_for_the_hole's_images_already_included_eV": 2.3}}], "agreement_of_the_functionals": {"shifts_whose_sign_they_agree_on": 4, "shifts_whose_sign_they_disagree_on": 0, "their_mean_span": "0.06 eV, or 2% of the shifts' mean size"}, "clean_face's_top_atoms'_binding_energies_in_r²SCAN_eV": ["Ge bonded to H, 2 Ge and Si, 0.0 Å deep: 33.85", "Si bonded to H and 3 Ge, 0.0 Å deep: 104.17", "Ge bonded to H, 2 Si and Ge, 0.0 Å deep: 33.84", "Ge bonded to H and 3 Si, 0.0 Å deep: 33.86", "Si bonded to H, Si and 2 Ge, 0.1 Å deep: 104.14", "Si bonded to H, 2 Si and Ge, 0.1 Å deep: 104.13", "Ge bonded to Si and 3 Ge, 1.2 Å deep: 33.63", "Si bonded to Si and 3 Ge, 1.3 Å deep: 103.95"], "structure": {"about": "In Å, with z along the outward normal. The atoms with lines are numbered, and the rest of the species and the slab's nearest atoms follow.", "cell_ang": [[11.067, 0.0, 0.0], [0.0, 11.067, 0.0], [0.0, 0.0, 22.0]], "atoms": ["C1 0.00 0.00 0.00", "O2 0.00 0.02 1.20", "Si3 -1.18 1.17 -1.02", "Ge4 1.26 -1.32 -0.95", "H -1.95 1.98 -0.03", "H 2.02 -2.04 0.17", "Si 0.11 2.57 -2.40", "Ge -2.66 -0.21 -2.30", "Ge -0.01 -2.89 -2.31", "Ge 2.79 -0.08 -2.39"]}, "run_times": ["the ground state of a slab in VASP, in PBEsol and then r²SCAN, with its answer to a field (82 atoms): 725 s on 16 vCPUs (AMD EPYC).", "the ground state of a slab in VASP, in PBEsol and then r²SCAN and then HSE06 (82 atoms): 1,121 s on 16 vCPUs (Intel Xeon).", "a core hole of a slab in VASP, in PBEsol and then r²SCAN, 4 runs (82 atoms): 305 to 394 s each on 16 vCPUs (Intel Xeon).", "a core hole of a slab in VASP, in PBEsol and then r²SCAN and then HSE06, 4 runs (82 atoms): 717 to 1,214 s each on 16 vCPUs (AMD EPYC, Intel Xeon)."]}